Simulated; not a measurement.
{"formula": "Ce3PuO7", "space_group": "Cmcm", "property": "relaxed structure and formation energy", "method": {"name": "r²SCAN+U (U = 1 eV on Ce and 1 eV on Pu)", "program": "dft", "known_error": "On 18 oxides and halides of Np and Pu in our tests, each left out of the fit of its elements' energies, it missed measured formation enthalpies by 0.04 eV per atom on average, but, partly against estimated enthalpies, it put some halides 0.05 to 0.27 too low."}, "notes": ["A learned potential took the relaxation's first steps, and DFT finished it. No distortion of lower symmetry was looked for, except any that an order of spins or orbitals brings, so the crystal may be unstable against one.", "The values with spin–orbit coupling rest on a further run, with no atom moved and the spins started along c. All the others leave it out.", "The hull is built from a list of measured and predicted phases of these elements, in the same method. Most of those were relaxed by a learned potential and then loosely by DFT, which in a few left the potential's cell as it was.", "The energies of the metals with a U, and of O₂, F₂ and Cl₂, each have a shift that is fitted to measured formation enthalpies.", "The density takes Pu's mass number as 244.", "The states at the Fermi level are averaged over about 0.1 eV.", "A label such as Ce1 counts that element's sites, in the structure's order.", "The formation energy is relative to Ce's fitted energy, Pu's fitted energy and O₂'s fitted energy.", "Our list of phases has no other structure of this formula, so none was compared.", "The moments on plutonium are the spins alone, without the orbital moment, which opposes the spin and is usually as large or larger. The real moments on plutonium, and their order, may be quite different, or they may vanish.", "Plutonium has no stable isotope, so this crystal is radioactive.", "The electrons with a U may settle in several states, and this is the lowest that a search found in this cell. The moment on Ce is the spin alone, without the orbital moment, which opposes the spin and is usually larger.", "The formation energy isn't corrected for spin–orbit coupling.", "r²SCAN+U can choose the wrong magnetic order, or give one to a crystal that really has none."], "caution": "Some of these results are doubtful; see the notes after them.", "structure": {"cell": {"a": 7.854, "b": 11.063, "c": 7.775}, "sites": [["Ce", "4a", 0, 0, 0], ["Ce", "8g", 0.2335, 0.2615, 0.25], ["Pu", "4b", 0, 0.5, 0], ["O", "4c", 0, 0.1353, 0.25], ["O", "4c", 0, 0.3996, 0.25], ["O", "4c", 0, 0.8641, 0.25], ["O", "16h", 0.2184, 0.3746, 0.5263]], "relaxed_in": "r²SCAN+U (U = 1 eV on Ce and 1 eV on Pu)", "before_relaxation": {"source": "a calculated one from the Alexandria database", "space_group": "Cmcm", "cell": {"a": 7.81, "b": 11.017, "c": 7.758}, "sites": [["Ce", "4a", 0, 0, 0], ["Ce", "8g", 0.2338, 0.2611, 0.25], ["Pu", "4b", 0, 0.5, 0], ["O", "4c", 0, 0.1317, 0.25], ["O", "4c", 0, 0.3984, 0.25], ["O", "4c", 0, 0.8658, 0.25], ["O", "16h", 0.2252, 0.3743, 0.5251]]}}, "values": {"formation_energy_eV_per_atom": -3.733, "energy_above_hull_meV_per_atom": 32, "band_gap_eV": 0.0, "states_at_fermi_level_per_eV_per_atom": 1.08, "unenhanced_sommerfeld_coefficient_mJ_per_K2_per_mol_of_atoms": 2.54, "density_g_per_cm3": 7.63, "volume_Å3_per_atom": 15.36, "magnetic_order": "ferromagnetic", "kind_of_order_is_decided_in_this_method": false, "net_moment_μB_per_formula_unit": 6.0, "band_gap_with_spin_orbit_eV": 0.0, "states_at_fermi_level_with_spin_orbit_per_eV_per_atom": 1.09, "dimensions_of_bonding": 3, "is_polar": false, "nearest_neighbours_Å": {"Pu–O": 2.22, "Ce–O": 2.31}, "neighbours": {"Ce1": "8 O (2 at 2.45, 2 at 2.46 and 4 at 2.62 Å) [CeO₈ cube]", "Ce2": "7 O at 2.31 to 2.49 Å", "Pu": "6 O (4 at 2.22 and 2 at 2.24 Å) [PuO₆ octahedron, angles 77 to 103°]", "O1": "4 Ce (2 at 2.31 and 2 at 2.45 Å)", "O2": "2 Pu at 2.24 Å and 2 Ce at 2.39 Å", "O3": "4 Ce (2 at 2.38 and 2 at 2.46 Å)", "O4": "1 Pu at 2.22 Å and 3 Ce (1 at 2.33, 1 at 2.49 and 1 at 2.62 Å)"}, "shortest_distances_of_other_pairs_Å": {"Ce–Ce": 3.67, "Ce–Pu": 3.76, "Pu–Pu": 3.89}, "lowest_mixture_of_other_formulas": [{"formula": "Ce6PuO12", "space_group": "R-3", "share_of_atoms": 0.864, "formation_energy_eV_per_atom": -3.789, "structure_is_from": "Alexandria"}, {"formula": "PuO2", "space_group": "Fm-3m", "share_of_atoms": 0.136, "formation_energy_eV_per_atom": -3.613, "structure_is_from": "the Materials Project"}], "energy_above_that_mixture_meV_per_atom": 32}, "notes_on_the_results": {"notes": ["Through its 8 O, Ce1 shares edges with 10 Ce and 2 Pu. Through its 7 O, Ce2 shares edges with 7 Ce and 2 Pu, and corners with 1 Ce and 2 Pu. Through its 6 O, Pu shares edges with 6 Ce, and corners with 4 Ce and 2 Pu (Pu–O–Pu 121°).", "The magnetic order is undecided, since the lowest states are too close to rank with confidence.", "Occupations of the f shells' natural orbitals, out of 1 for each spin, with U = 1 eV on Ce and 1 eV on Pu: Ce1, majority 0.86, 0.06, 0.03, 0.02 × 2, 0.01 × 2 and minority 0.05, 0.02, 0.01 × 5; Ce2, majority 0.56, 0.08, 0.05, 0.04, 0.02 × 3 and minority 0.07, 0.04, 0.03, 0.02 × 3, 0.01; Pu, majority 0.99 × 3, 0.98, 0.20, 0.17, 0.11 and minority 0.15, 0.10, 0.09, 0.05, 0.04 × 2, 0.00. These 5f orbitals are found without spin–orbit coupling, which would mix them, so the real states are combinations of them.", "Any gap is under 0.05 eV. Its Fermi level lies less than 0.1 eV below a gap of about 0.5 eV, with 2 holes between them for every 22 atoms.", "The crystal comes out as a metal with its U, which suits insulators: a U favours moments, and an order of charges or orbitals that would open a gap can be missed."]}, "run_times": {"relaxation_and_ground_state": ["The learned potential PET-OMat, first guess at the structure, which DFT may not use (22 atoms): 12 s on 4 vCPUs (AMD EPYC).", "r²SCAN+U single point, 4 runs (22 atoms, spin-polarised): from 64 s (16 k-points, light settings) to 6.0 min (36 k-points) on 4 vCPUs (Intel Xeon), summing to 12 min.", "r²SCAN+U single point, 56 runs (spin-polarised): from 28 s (22 atoms, 60 k-points, light settings) to 28 min (44 atoms, 150 k-points) on 16 vCPUs, summing to 4.6 h.", "r²SCAN+U search for the lowest filling of the orbitals, 2 runs (22 atoms, 8 k-points, spin-polarised, light settings): 1.7 to 3.4 min each on 4 vCPUs (Intel Xeon).", "r²SCAN+U relaxation (22 atoms, 128 k-points, spin-polarised, 8 steps): 4.8 min on 16 vCPUs (AMD EPYC).", "r²SCAN+U single point with band energies, 2 runs (22 atoms, 300 k-points, spin-polarised): 6.5 min (bands at 15 k-points) and 7.6 min (bands at 108 k-points) on 16 vCPUs (Intel Xeon).", "r²SCAN+U single point with density of states (22 atoms, 64 k-points, 512-point k-mesh for the density of states, spin-polarised): 2.7 min on 16 vCPUs (Intel Xeon).", "r²SCAN+U+SOC single point with density of states (22 atoms, 64 k-points, 512-point k-mesh for the density of states): 22 min on 16 vCPUs (Intel Xeon).", "Together these used 86 vCPU-hours."]}}